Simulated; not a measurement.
{"formula": "Y2ZrZn3", "space_group": "P-3m1", "property": "altermagnetism and spin splitting", "method": {"name": "r²SCAN", "program": "dft", "known_error": "Its classing of a given order agreed with a second analysis for all 137 antiferromagnets in our tests, so it is as sure as the calculated order and structure."}, "notes": ["The remaining notes are on the crystal's structure and ground state.", "r²SCAN can give a metal moments that are too large, or that the real one lacks, and can choose the wrong order."], "caution": "The crystal's structure or ground state is in some doubt; see the notes after the results.", "values": {"is_altermagnet": false, "largest_spin_moment_within_a_sphere_μB": 0.66}, "structure": {"cell": {"a": 4.923, "c": 6.046}, "sites": [["Y", "2d", "1/3", "2/3", 0.3221], ["Zr", "1a", 0, 0, 0], ["Zn", "1b", 0, 0, 0.5], ["Zn", "2d", "1/3", "2/3", 0.8338]], "relaxed_in": "r²SCAN", "starting_structure": "a calculated one from the Alexandria database"}, "ground_state": {"method": "r²SCAN", "program": "dft", "energy_above_hull_meV_per_atom": 49, "magnetic_order": "antiferromagnetic"}, "notes_on_the_results": {"notes": ["In the calculated order, spins are opposed in 2/3 of the Zr–Zr pairs at 4.92 Å and in all at 6.05 Å. The real crystal's pattern can be another.", "It isn't an altermagnet, since a translation takes one spin's atoms to the other's, which makes the two spins' bands the same at every k-point. None of the orders that were searched is one.", "The remaining notes are on the crystal's structure and ground state.", "In its magnetic order, a distortion strains the crystal by up to 0.3% and shifts atoms by up to 0.01 Å, which is averaged out in the structure that is given."]}}